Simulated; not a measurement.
{"formula": "ZnTiO3", "space_group": "R3c", "property": "point defect", "of": {"defect": "F on O's site"}, "method": {"name": "r²SCAN supercell at one k-point, searched from several starting structures in PBEsol, relaxed in VASP, given its energies by single points in our DFT code, corrected for its size, and set against HSE06's band edges", "program": "VASP 6.6.1 for the supercells' structures, with our DFT code for their energies, our DFT code for the band edges and the permittivity, and pydefect 0.10.1 for the correction", "known_error": "Twenty donors' levels were 0.15 eV from measured ones on average, but the seven deeper than 0.1 eV were 0.4 off and the worst 1.4; formation energies were 0.5 eV off for Schottky and Frenkel pairs, nearly all in halides, and a like calculation of neutral oxygen vacancies was 0.8 eV off. All those tests but the oxygen vacancies' had VASP's energies for the supercells, and not our DFT code's. The cells weren't relaxed again in our DFT code, which would usually change the energies only slightly. A capture's relaxation and emission peak are more sensitive to that."}, "notes": ["Charges from +1 to −1 were calculated, in a supercell of 80 atoms whose images lie 10.2 Å apart. There, at one mean-value k-point, away from Γ, VASP relaxed eight defect structures with PBEsol, and then, with r²SCAN, the best at each charge that the defect held. A relaxation stops, often at its first step in the second functional, once it is predicted to gain under 4 meV more in the first or 8 meV in the second, and that gain is counted. One that runs out of steps may have up to 50 meV left. The size correction (after Kumagai and Oba) uses a static permittivity of 28 to 37 by axis.", "Only the nearest neighbours are listed, so longer bonds may be left out. In such a compound of Ti, HSE06's gap may be too wide as well as too narrow, and the levels' depths err with it. The edges' error also passes into the formation energies of charged states, and of those with a shallow or localised carrier.", "The remaining notes are on the crystal's structure and ground state.", "A real form can lie above another if it is made at high pressure or temperature. DFT can also misrank two forms, as r²SCAN puts rutile above anatase, and hcp Co above bcc.", "In a wide-gap oxide of Ti, V, Nb, Ta, Mo or W, the gap in r²SCAN is typically 0 to 15% below the measured edge of absorption, by our tests."], "caution": "Some of these results are doubtful; see the notes after them.", "values": {"host_band_gap_eV": 4.57, "stable_charges": [1, 0], "further_charges_may_be_stable": true, "transition_levels": [{"charges": "+1/0", "above_valence_band_eV": 3.79, "below_conduction_band_eV": 0.78, "kind": "electron localised at the defect"}], "formation_energy_with_fermi_level_at_valence_band_top_eV": {"+1": -3.06, "0": 0.73}, "formation_energy_with_fermi_level_in_mid_gap_eV": -0.77, "growth_for_these_energies": {"favours_the_defect": "most", "chemical_potentials_from_elements_at_0_K_eV": {"F": -3.89, "O": -3.27}, "in_equilibrium_with": ["the phases into which the crystal would decompose, in its place", "elemental Zn", "solid Zn₂Ti₃O₈ from the Materials Project", "solid ZnF₂ from the Materials Project"]}, "unpaired_electrons": {"+1": 0, "0": 1}, "capture_of_a_carrier": {"charge_before": 0, "captures": "hole", "zero_phonon_line_eV": 3.79, "relaxation_energy_eV": 0.86, "mean_phonon_energy_meV": 77, "huang_rhys_factor": 11.1, "classical_barrier_to_nonradiative_capture_eV": 2.52, "emission_peak_if_radiative_eV": 2.94, "emission_width_at_300_K_eV": 0.64}}, "structure": {"cell": {"a": 5.083, "c": 13.752}, "sites": [["Zn", "6a", 0, 0, 0], ["Ti", "6a", 0, 0, 0.2204], ["O", "18b", 0.0429, 0.3434, 0.2829]], "relaxed_in": "r²SCAN", "starting_structure": "a calculated one from the Materials Project"}, "ground_state": {"method": "r²SCAN", "program": "our DFT code", "energy_above_hull_meV_per_atom": 35, "magnetic_order": "none"}, "notes_on_the_results": {"notes": ["Aligned by the mean electrostatic potential, HSE06's valence-band top lies 0.78 eV below r²SCAN's, and its conduction-band bottom 0.54 eV above r²SCAN's, whose gap is 3.25 eV with the supercell's settings. Unless it is said below, a deep level stays put while those edges move, so its depth changes by that edge's shift.", "The formation energies and levels are from single points in our DFT code with r²SCAN, at the same k-point, on the structures that VASP relaxed: the perfect cell's and the defect's at a charge of +1, and also as the trapped electron distorts it. The elements' energies are our DFT code's too, as the chemical potentials are. The structures, the spins, the orbitals that decide which states count and the relaxation that follows a capture are VASP's. So are r²SCAN's own gap and band edges above, and the energy by which the perfect crystal traps a carrier, which therefore compares only roughly with the energies here.", "At the level (+1/0) the electron is localised on a single Ti (one with 1 F and 5 O neighbours). Its energy is taken from the orbital that it fills, in the distorted cell with that orbital empty, since r²SCAN would spread it out, and moves with the conduction-band bottom from r²SCAN to HSE06. It isn't known whether the defect can turn negative, since no starting structure put a second electron into the first one's distortion.", "At a charge of +1, it has 2 Ti at 2.06 to 2.24 Å and 2 Zn at 2.13 to 2.40 Å, where O had 2 Ti at 1.86 to 2.12 Å and 2 Zn at 2.01 to 2.24 Å. At a charge of 0 the defect has the localised electron. 83% of its orbital is on one Ti. The Ti's 5 bonds to O, of 1.85 to 2.09 Å, lengthen by between 0.01 and 0.15 Å, and its bond to F, of 2.06 Å, hardly changes.", "These energies put the crystal 35 meV per atom above its competing phases of other formulas, so it is taken as level with them, which narrows the chemical potentials' range or fixes them.", "At a charge of 0 the defect can capture a hole from the valence-band top, which frees 3.79 eV. The atoms then move, by 1.6 amu^½ Å in mass-weighted distance, and give 0.86 eV to phonons, so the emission peaks at 2.94 eV. Of that relaxation, 0.31 eV is the correction for the cell's size, mostly for the ions' polarisation beyond it. The motion and its forces are only those within the cell. By the forces that set off that motion, the phonons' mean energy is 77 meV, and so the Huang–Rhys factor is 11. That makes the band 0.60 eV wide at half its height in the cold, and 0.64 eV at 300 K. The two states' parabolas cross 2.5 eV up, which is the classical barrier to capture without light. Any error in HSE06's gap passes into these energies. Stiff modes rule the phonons' mean energy, so the Huang–Rhys factor is a lower bound. In our tests in GaN, this method's emission peaks were 0.15 to 0.9 eV too low.", "At a charge of −1 the extra electrons spread widely from each of the search's usual starting structures that settled in PBEsol, whose conduction band lies too low. A DX centre isn't ruled out.", "By this method an electron also traps itself in the perfect crystal, by 0.46 eV, so no more than the rest of its depth binds it to the defect.", "F₂ and O₂ are taken as no richer than at 1000 K and 1 bar, and all else is at 0 K. With the Fermi level less than 3.06 eV above the valence-band top its energy is below zero, so it would form until it had pushed the Fermi level back.", "The remaining notes are on the crystal's structure and ground state.", "Another structure of this formula, one from the Materials Project in space group R-3, lies 26 meV per atom below the crystal."]}, "run_times": {"this_property": ["Our DFT code, r²SCAN single point, 4 runs: from 6 s (10 atoms, 108 k-points) to 35 s (80 atoms, 1 k-point, charged cell) on 4 vCPUs (Intel Xeon), summing to 1.8 min.", "Our DFT code, HSE06 single point with band energies (10 atoms, 4×4×4 k-mesh, bands at 2 k-points): 19 s on 16 vCPUs (AMD EPYC).", "Our DFT code, r²SCAN single point with band energies, 2 runs (10 atoms, 6×6×6 k-mesh): 6 s (bands at 18 k-points) and 11 s (bands at 4 k-points) on 4 vCPUs (AMD EPYC).", "Our DFT code, r²SCAN DFPT Γ-point phonons, permittivity and Born charges with their ground state (10 atoms, 108 k-points, further k-points of its own for the field's response): 24 s on 4 vCPUs (AMD EPYC 9R45).", "pydefect, finite-size charge corrections, 14 runs: 2 to 4 s each on 4 vCPUs (AMD EPYC), summing to 35 s.", "Its runs, timed or not, include those on the perfect crystal, and any on an element, but not those behind its hull of competing phases."]}}